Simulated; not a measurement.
{"what": "Modifying a surface, as before an etch: O replaced by S, on a rearranged form of bare monoclinic HfO₂(001)", "coverage": "3 exchanges in the cell, which is 2.8 per nm², or 3/4 for each (1×1) cell of the unreconstructed face", "series": "The coverage changes, through 1, 3, 6, 9 and 12 in the cell.", "method": "Plane-wave PAW DFT in our DFT code, with a smooth cutoff centred on 570 eV, a Γ-centred 2×2 mesh, a dipole correction, and Gaussian smearing of 0.02 eV, extrapolated to zero. Slabs and gases were relaxed in r²SCAN+rVV10. RPBE, rev-vdW-DF2 and HSE06 are single points on the r²SCAN+rVV10 structures and lattice, and of those only rev-vdW-DF2 has dispersion. The cell keeps the untreated lattice, so a modified layer can be strained. Energies have no zero-point, thermal or spin–orbit terms, and none is a barrier. Each slab's energy had a search for lower electronic states, spin-polarised ones included (a lighter one in HSE06). Each gas is the lowest of a few shapes, in each functional's own lowest spin, which needn't be the measured ground state.", "starting_surface": "Hf₃₂O₆₄, over 105.5 Å². The slab was cut from the bulk crystal, with 4 trilayers, of which the lowest is held. Its back is bare and relaxed. All that, and any count in its name, describes the surface as it was first made. A further search with nothing added, on learned potentials and then in DFT, found a rearranged form, which is the start here. Its energy against the first, in eV a cell, is -0.35 in r²SCAN+rVV10, -0.07 in RPBE and -0.15 in rev-vdW-DF2. Back bonds broken: 2 Hf–O. New ones: 2 Hf–O. A real surface needn't have this form.", "search": "Basin hopping with short anneals, on the learned potentials PET-MAD-XS and PET-MAD-S (1.6), which have no spin, tried 4,777 structures, with the added atoms on the surface, in its bonds and beneath it. The lowest from a search that began on the surface as it was first made was a start and a candidate too. The lowest structures on like materials were also tried here, first on a learned potential. The surface's own atoms could move, but none was added or lost beyond the exchange, which fixes only the net composition. A structure didn't count if a molecule had come off, if two like added atoms had bonded, if one lay among the held atoms, or if it stood over 6 Å above the starting top. DFT calculated 13 of them and relaxed 13, with PET-MAD-S choosing the optimiser's steps. The lowest in this cell needn't be the real surface's form, nor one that it can reach.", "known_errors": "This surface's values haven't been checked against measurements. On elemental metals, r²SCAN+rVV10 overbound 14 measured adatoms by a mean 12% of their bonds (0.41 eV), and RPBE erred by 5%. Against nine measured enthalpies of reactions among main-group gases, the bare electronic energies were off by a mean 2% (0.16 eV) in r²SCAN+rVV10, 8% in RPBE, 5% in rev-vdW-DF2 and 2% in HSE06. Against four of tungsten's fluorides, which also lack spin–orbit coupling, r²SCAN+rVV10 overbound by a mean 7% (0.9 eV). Removal energies haven't been checked against measurements, and aren't etch rates. They can jump by several eV between coverages, with how well the hole heals. Of about 1,600 whose remaining atoms another calculation also reached, a fifth were over 10% lower with the rest in its lowest known form. RPBE's removal energies can be far below the others'. In one test each on Si, TiN and HfO₂, relaxing the slabs in RPBE at its own volume raised them by 1, 5 and 19% (up to 0.65 eV), which closed under a fifth of that difference. A second search, twice as hard and from another seed, ended over 0.05 eV a cell above or below the first in 3 of 78 plain overlayers, and in 33 of 76 rebuilt layers. Those 33 differed by a median 3% of the mean reaction energy (0.04 eV), and four by over 10%. On the same structures and one k-point, VASP differed from our DFT code by a mean 0.7% in both 173 reaction energies (0.01 eV) and 100 removal energies (0.03 eV).", "lowest_structure_in_r²SCAN+rVV10": "The added atoms lie on the surface, and break none of its back bonds. New bonds among the surface's own atoms: 1 Hf–O.", "reaction_energies_eV (negative is downhill)": [{"reaction": "O(surface) + H₂S(g) → S(surface) + H₂O(g)", "mean_from_the_starting_surface": {"r²SCAN+rVV10": -0.28, "RPBE": -0.09, "rev-vdW-DF2": -0.21, "HSE06": -0.24}, "methods_on_its_sign": "they agree", "mean_from_1_to_3_in_the_cell": {"r²SCAN+rVV10": -0.24, "RPBE": -0.07, "rev-vdW-DF2": -0.17, "HSE06": -0.21}}, {"reaction": "O(surface) + 1/2 S₂(g) → S(surface) + 1/2 O₂(g)", "mean_from_the_starting_surface": {"r²SCAN+rVV10": 1.39, "RPBE": 1.5, "rev-vdW-DF2": 1.45, "HSE06": 1.44}, "methods_on_its_sign": "they agree"}], "the_modified_layer": {"about": "All in r²SCAN+rVV10, as means over each group. For the surface's own atoms, two numbers are the values before and after the modification. Bonds are judged by distance. A back bond joins two of the starting surface's atoms, other than H and terminal groups, and counts as broken once it's 25% longer or another atom has gone into it. ICOHP (more negative for a stronger covalent bond, and not a bond energy) and the bond order ICOBI come from our DFT code's own, still provisional projection, and compare only between bonds of the same elements. Bader's charges are left out where their basins are in doubt. Löwdin's depend on the projection, and show only trends.", "added_atoms": [{"atoms": "2 S, bonded to 2 Hf", "height_over_those_Å": 1.38, "Bader_charge_e": -1.18, "Löwdin_charge_e": -0.54, "S–Hf": {"length_Å": 2.514, "range_Å": [2.44, 2.63], "ICOHP_eV": -4.83, "ICOBI": 0.88}}, {"atoms": "1 S, bonded to 3 Hf", "height_over_those_Å": 1.2, "Bader_charge_e": -1.24, "Löwdin_charge_e": -0.57, "S–Hf": {"length_Å": 2.674, "range_Å": [2.5, 2.92], "ICOHP_eV": -3.63, "ICOBI": 0.63}}], "lowest_and_highest_added_atom_over_the_starting_top_Å": [0.1, 0.24], "mean_distance_to_the_nearest_like_added_atom_Å": {"S": 4.18}, "the_surface's_atoms": [{"atoms": "3 Hf, bonded to 1 S of the added atoms", "rise_Å": -0.02, "Bader_charge_e": [2.65, 2.57], "change_of_Löwdin_charge_e": -0.12, "back_bonds_an_atom": {"before": 5.3, "kept": 4.3, "lost_in_the_exchange": 1.0, "new": {"O": 0.3}}, "kept_back_bonds": {"to": "O", "length_Å": [2.098, 2.134], "ICOHP_eV": [-4.99, -5.0], "ICOBI": [0.62, 0.641]}}, {"atoms": "2 Hf, bonded to 2 S of the added atoms", "rise_Å": -0.03, "Bader_charge_e": [2.66, 2.59], "change_of_Löwdin_charge_e": -0.15, "back_bonds_an_atom": {"before": 5.5, "kept": 4.0, "lost_in_the_exchange": 1.5}, "kept_back_bonds": {"to": "O", "length_Å": [2.118, 2.096], "ICOHP_eV": [-4.68, -4.87], "ICOBI": [0.579, 0.609]}}], "broken_back_bonds_in_the_cell": 0}, "levels_eV": {"about": "The edges are the highest filled and lowest empty levels on the mesh, from the vacuum over the top face. The whole slab's are often states of its untreated back, so the upper half's take only levels with a third or more of their weight above about the starting slab's middle, and can jump by 1 eV or more as a level crosses that share. They are a thin slab's, which may be surface states, and aren't the bulk's ionisation energy or electron affinity.", "edges": {"r²SCAN+rVV10": {"before": {"whole_slab": [-7.71, -3.46], "upper_half": [-8.09, -3.24]}, "after": {"whole_slab": [-7.22, -3.98], "upper_half": [-7.22, -3.84]}}, "HSE06": {"before": {"whole_slab": [-8.45, -3.1], "upper_half": [-8.83, -2.92]}, "after": {"whole_slab": [-7.62, -3.62], "upper_half": [-7.62, -3.49]}}}, "rise_of_the_vacuum_level_over_the_held_atoms'_potential": {"r²SCAN+rVV10": 0.53, "RPBE": 0.54, "rev-vdW-DF2": 0.47, "HSE06": 0.53}}, "other_structures": {"others_that_r²SCAN+rVV10_relaxed_to_within_0.01_to_0.2_eV_a_cell": 3, "some_with_other_sites_or_bonds (which needn't be the next lowest)": [{"r²SCAN+rVV10_energy_above_this_one_eV_a_cell": 0.01, "added_atoms": "3 S bonded to 2 Hf. Broken bonds of the surface's own: 0."}]}, "structure": {"about": "Relaxed in r²SCAN+rVV10, in Cartesian Å, and without its 56 deepest atoms.", "cell": [[10.179, 0.0, 0.0], [0.0, 10.368, 0.0], [0.0, 0.0, 29.0]], "added": ["S 0.27 4.20 12.27", "S 7.72 0.55 12.21", "S 6.19 4.40 12.13"], "others": ["O 2.65 1.50 11.97", "O 2.83 6.57 11.96", "O 7.76 7.16 11.90", "O 5.06 9.36 11.89", "O 0.79 9.16 11.80", "Hf 8.65 5.59 11.11", "Hf 3.82 0.25 11.03", "Hf 4.10 5.49 11.02", "Hf 6.55 8.44 10.99", "Hf 1.63 2.76 10.85", "Hf 9.57 10.13 10.84", "Hf 1.69 7.72 10.80", "Hf 6.90 2.51 10.66", "O 5.25 6.94 10.34", "O 0.01 6.71 10.32", "O 5.18 1.53 10.32", "O 0.16 1.48 10.26", "O 3.23 3.90 10.02", "O 3.07 9.04 9.84", "O 8.31 3.84 9.81", "O 8.24 9.03 9.73", "O 2.90 6.43 9.35", "O 2.81 1.25 9.32", "O 7.90 6.35 9.30", "O 7.91 1.32 9.24", "O 0.62 8.95 9.11", "O 5.80 9.03 9.06", "O 5.91 3.57 9.02", "O 0.88 3.60 8.98", "Hf 4.40 7.63 8.50", "Hf 4.32 2.37 8.49", "Hf 9.35 7.53 8.48", "Hf 9.46 2.42 8.46", "Hf 2.02 10.11 8.12", "Hf 2.06 4.97 8.11", "Hf 7.14 4.88 8.11", "Hf 7.17 10.16 8.06"]}, "run_times": ["r²SCAN+rVV10 relaxation of the starting surface in our DFT code, with other functionals' single points, 2 runs (96 atoms): 621 to 896 s each on 16 vCPUs (AMD EPYC).", "r²SCAN+rVV10 relaxations of a gas in our DFT code, with other functionals' single points, 4 runs (2 to 3 atoms): 143 to 800 s each on 8 vCPUs (AMD EPYC).", "relaxations with the treatment undone, on the learned potential PET-MAD-S (1.6): 447 s on 16 vCPUs (AMD EPYC).", "HSE06 single points in our DFT code, from r²SCAN+rVV10's states, 2 runs (96 atoms): 2,019 to 2,591 s each on 32 vCPUs (AMD EPYC 9755, Intel Xeon).", "basin hopping on the learned potentials PET-MAD-XS and PET-MAD-S (1.6), 3 runs (96 atoms): 686 to 1,058 s each on 16 vCPUs (AMD EPYC).", "r²SCAN+rVV10 relaxations of a coverage's candidates in our DFT code, with other functionals' single points (96 atoms): 2,179 s on 16 vCPUs (AMD EPYC).", "relaxations with a learned potential, and not DFT (96 atoms): 1 s on one shared H100."]}